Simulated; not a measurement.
{"formula": "Tl3TmSc2Te6", "space_group": "C2/m", "property": "refractive index and optical absorption", "method": {"name": "r²SCAN+rVV10 by independent particles, moved to HSE06's gap, without excitons, local fields, phonons or spin–orbit coupling", "program": "our DFT code", "known_error": "We have no test with 4f electrons held in the core, and in our tests on 54 other crystals with direct gaps over 1.2 eV, it missed the refractive index measured below the gap by 3% on average."}, "notes": ["Coordinates of k are in the reciprocal axes of the conventional cell.", "The remaining notes are on the crystal's structure and ground state.", "Tm is calculated as trivalent, with its 4f electrons held in the core, so their moment and levels are left out. Its PAW file is pslibrary's, regenerated with an added f projector that was set by agreement with VASP.", "Tm's empty 4f level may really lie below the conduction band, and narrow the gap.", "Without spin–orbit coupling, a narrow gap in r²SCAN+rVV10 of a compound of Sb, Te, Hg or Tl can be too wide as well as too narrow."], "caution": "Some of these results are doubtful; see the notes after them.", "structure": {"cell": {"a": 7.398, "b": 12.805, "c": 8.429, "beta": 106.99}, "sites": [["Tl", "2a", 0, 0, 0], ["Tl", "4g", 0, 0.3369, 0], ["Tm", "2d", 0, 0.5, 0.5], ["Sc", "4h", 0, 0.1671, 0.5], ["Te", "4i", 0.2266, 0, 0.705], ["Te", "8j", 0.2401, 0.3293, 0.7081]], "relaxed_in": "r²SCAN+rVV10", "starting_structure": "a calculated one from the Alexandria database"}, "values": {"refractive_index_at_long_wavelengths": 3.15, "electronic_permittivity": 9.92, "refractive_index_at_589_nm": 3.89, "refractive_index_at_589_nm_by_polarisation": {"perpendicular to the ab plane": 3.82, "along b": 3.92, "along a": 3.92}, "birefringence_at_long_wavelengths": 0.112, "birefringence_at_589_nm": 0.098, "abbe_number": null, "onset_of_direct_absorption_at_1_per_μm_eV": 1.77, "onset_above_band_gap_eV": 1.1, "onset_of_direct_absorption_at_10_per_μm_eV": 2.28, "direct_absorption_at_589_nm_per_μm": 2.2, "efficiency_of_an_ideal_solar_cell_0.5_μm_thick_by_direct_absorption_percent": 8.2}, "ground_state": {"method": "r²SCAN+rVV10", "program": "our DFT code", "energy_above_hull_meV_per_atom": 2, "magnetic_order_without_4f_moments": "none"}, "notes_on_the_results": {"notes": ["Every transition is moved up by 0.36 eV, which makes the least direct gap 1.15 eV, as in HSE06. The band gap in HSE06 is 0.67 eV, and without phonons nothing is absorbed between the two.", "The transition across r²SCAN+rVV10's least direct gap, at the zone-boundary point k = (0, 0, 0.5), is forbidden or nearly so: its Kane energy 2|p|²/m is under 0.01 eV. The first transition at that point whose mean Kane energy is 1 eV or more lies 1.04 eV higher.", "Direct absorption that is under 1 per μm, but can still matter in a thick piece, begins at the least direct gap of 1.15 eV.", "Some polarisation reaches 1 per μm at 1.50 eV, and at 2.05 eV all of them do, a spread of 0.55 eV. The first polarisation lies perpendicular to the ab plane and the last along a, 89° apart.", "Up to 8 eV, the mean ε₂, smoothed by 0.1 eV, has a peak of 18 at 4.0 eV.", "Light of 589 nm lies above the direct gap, so the index there is the real part of a complex one, which we haven't tested and which can change fast with the wavelength. The mean index rises by 0.3915 from 656 to 486 nm, for an Abbe number of 7.4, which doesn't count, since the crystal absorbs at or near those wavelengths.", "Sunlight (AM1.5G) offers 61.1 mA/cm² above the band gap of 0.67 eV, of which a film 500 nm thick on a mirror, with no reflection at its front, absorbs 24.2 by direct transitions. With only the radiative loss of a perfect absorber with that gap, a film's efficiency would be 8.2%. With so indirect a gap a real film also absorbs with a phonon's help, as silicon does, and could be far more efficient.", "With Tl, spin–orbit coupling could lower the edge by anything from almost nothing to about 1.2 eV, and no value from this spectrum is corrected for that. If p, d or f levels of Tl and Te form a band edge, spin–orbit coupling mixes them, which can brighten a weak or forbidden transition, though not one that parity forbids, and can shrink the spread between polarisations. The 4f electrons of Tm are held in the core, so every transition from or to them is missing, and the real crystal can absorb light below these onsets.", "Spin–orbit coupling, which is left out, may take much of so narrow a gap or invert it, which would make this spectrum's edge false.", "The onsets share the error of HSE06's gap. We have no test on a narrow gap among heavy atoms with 4f electrons in the core, and in our tests on 56 compounds of Tl, Pb or Bi, HSE06 without spin–orbit coupling missed the measured gap by 0.5 eV on average, and was usually too wide.", "The remaining notes are on the crystal's structure and ground state.", "A further run in VASP shows that spin–orbit coupling may open, close or invert a gap in the ground state."]}, "run_times": {"this_property": ["Our DFT code, HSE06 single point with band energies (12 atoms, 45 k-points, bands at 8 k-points): 13 min on 16 vCPUs (Intel Xeon).", "Our DFT code, r²SCAN+rVV10 single point with independent-particle optics (12 atoms, 100 k-points, 166 bands, k·p interpolation between the k-points): 74 s on 16 vCPUs (Intel Xeon).", "Our DFT code, r²SCAN+rVV10 single point with independent-particle optics (12 atoms, 100 k-points, 1 k-point for the optics, 35 empty bands): 33 s on 16 vCPUs (Intel Xeon).", "Together these used 4.0 vCPU-hours."]}}